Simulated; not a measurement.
{"formula": "YTa3O9", "space_group": "P2_1/m", "property": "band gap under pressure", "method": {"name": "r²SCAN, from cells of slightly less and more volume with the shape and atoms relaxed, at 0 K", "program": "dft", "known_error": "In our tests of r²SCAN on nine mostly stiff crystals without moments, the gap's dE/d ln V was on average 1.0 eV from the measured one and its dE/dP 7 meV per GPa, though a soft crystal's error per GPa can be many times that."}, "notes": ["The slopes leave out spin–orbit coupling, which can change them.", "The remaining notes are on the crystal's structure and ground state.", "In a wide-gap oxide of Ti, V, Nb, Ta, Mo or W, the gap in r²SCAN is typically 0 to 15% below the measured edge of absorption, by our tests."], "caution": "The crystal's structure or ground state is in some doubt; see the notes after the results.", "values": {"gap_slope_with_pressure_meV_per_GPa": 25.4, "gap_slope_with_log_volume_eV": -3.78, "least_direct_gap_slope_with_log_volume_eV": -2.19, "hydrostatic_bulk_modulus_GPa": 149}, "structure": {"cell": {"a": 5.261, "b": 7.449, "c": 8.221, "beta": 92.45}, "sites": [["Y", "2e", 0.034, 0.25, 0.4351], ["Ta", "2a", 0, 0, 0], ["Ta", "4f", 0.4724, 0.0076, 0.6978], ["O", "2e", 0.0994, 0.25, 0.979], ["O", "2e", 0.3357, 0.25, 0.6546], ["O", "2e", 0.4232, 0.25, 0.3126], ["O", "4f", 0.148, 0.5641, 0.7844], ["O", "4f", 0.2589, 0.5428, 0.467], ["O", "4f", 0.3254, 0.556, 0.1196]], "relaxed_in": "r²SCAN", "starting_structure": "a calculated one from the Materials Project"}, "ground_state": {"method": "r²SCAN", "program": "dft", "energy_above_hull_meV_per_atom": 1, "band_gap_eV": 3.91, "band_gap_with_spin_orbit_eV": 3.86, "magnetic_order": "none"}, "notes_on_the_results": {"notes": ["With 2% less and more volume (steps of 0.02 in ln V), and the shape and atoms relaxed, the pressure changes by +3.12 and −2.83 GPa, which is a bulk modulus of 149 GPa. Each 1% of volume changes a by 0.34%, b by 0.30% and c by 0.36%, and the angles too.", "The r²SCAN gap changes by +72 meV when squeezed and by −79 meV when stretched, so dE/d ln V is −3.78 eV and dE/dP is 25.4 meV per GPa.", "The least direct gap changes by +43 meV when squeezed and by −44 meV when stretched, so its dE/d ln V is −2.19 eV and its dE/dP is 14.7 meV per GPa.", "The remaining notes are on the crystal's structure and ground state.", "Learned potentials relaxed some other structures of this formula and put them higher, and DFT didn't calculate them, so one may still be lower."]}, "run_times": {"this_property": ["r²SCAN relaxation in a fixed cell, 7 runs (26 atoms, 126 k-points): from 18 s (2 steps) to 35 s (5 steps) on 16 vCPUs (AMD EPYC), summing to 3.3 min.", "r²SCAN single point with band energies, 3 runs (26 atoms, 36 k-points): from 11 s (bands at 56 k-points) to 13 s (bands at 55 k-points) on 16 vCPUs (AMD EPYC), summing to 36 s.", "Together these used 63 vCPU-minutes."]}}